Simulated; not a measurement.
{"formula": "La3Ta2O2N5", "space_group": "I4/mmm", "property": "elastic stiffness", "method": {"name": "r²SCAN, from the stresses under strains of about 1% with the atoms relaxed, at 0 K", "program": "dft", "known_error": "In our tests of r²SCAN on semiconductors and insulators without moments, the bulk modulus was typically 6% from the measured one (167 crystals), and the shear modulus 4%, mostly too high (57)."}, "notes": ["The constants are the independent ones, in Voigt's notation, with x along a and y in the plane of a and b.", "The first three moduli are a polycrystal's, as Hill's means of Reuss's and Voigt's bounds, and they give the sound speeds and the Debye temperature. The hydrostatic bulk modulus is a single crystal's, in the limit of zero pressure. The minimum conductivity is Cahill's estimate of what vibrations alone would carry in the same solid fully disordered, at high temperature, and isn't the crystal's.", "An elastically stable crystal can still have unstable vibrations.", "The values leave out spin–orbit coupling."], "values": {"bulk_modulus_GPa": 204, "shear_modulus_GPa": 99.7, "young_modulus_GPa": 257, "poisson_ratio": 0.29, "elastically_stable": true, "elastic_constants_GPa": {"C11": 321, "C12": 142, "C13": 140, "C33": 345, "C44": 98.4, "C66": 115}, "density_g_per_cm3": 8.55, "hydrostatic_bulk_modulus_GPa": 203, "bulk_modulus_bounds_GPa": [203, 204], "shear_modulus_bounds_GPa": [99.4, 100], "universal_anisotropy_index": 0.03, "bulk_over_shear_modulus": 2.04, "young_moduli_along_x_y_z_GPa": [237, 237, 260], "linear_compressibilities_along_x_y_z_per_TPa": [1.7, 1.7, 1.51], "longitudinal_sound_speed_km_per_s": 6.27, "transverse_sound_speed_km_per_s": 3.42, "mean_sound_speed_km_per_s": 3.81, "debye_temperature_K": 468, "minimum_lattice_thermal_conductivity_W_per_m_K": 1.2}, "structure": {"cell": {"a": 4.069, "c": 20.657}, "sites": [["La", "2a", 0, 0, 0], ["La", "4e", 0, 0, 0.1819], ["Ta", "4e", 0, 0, 0.404], ["O", "4e", 0, 0, 0.2958], ["N", "2b", 0, 0, 0.5], ["N", "8g", 0, 0.5, 0.104]], "relaxed_in": "r²SCAN", "starting_structure": "a calculated one from the Alexandria database"}, "ground_state": {"method": "r²SCAN", "program": "dft", "energy_above_hull_meV_per_atom": 24, "magnetic_order": "none"}, "notes_on_the_results": {"notes": ["The remaining notes are on the crystal's structure and ground state.", "At its size, the gap in r²SCAN is typically 20 to 40% too narrow, by our tests, and can be under half the real one."]}, "run_times": {"this_property": ["r²SCAN relaxation in a fixed cell for the elastic constants, 5 runs (12 atoms, 288 k-points): from 5 s (2 steps) to 38 s (7 steps) on 16 vCPUs, summing to 1.8 min."]}}